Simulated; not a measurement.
{"formula": "Y4Ir7Ga6", "space_group": "Im-3m", "property": "electric field gradients and quadrupole couplings", "method": {"name": "r²SCAN", "program": "dft", "known_error": "These runs use's own PAW data, which differ from the ground state's."}, "notes": ["The gradients are for atoms at rest. Vzz is the tensor's principal value of largest size. A coupling is the size of eQVzz/h, for the isotope's tabulated quadrupole moment Q (Stone, IAEA, INDC(NDS)-0833, 2021). A site's number counts its element's sites in the structure's order.", "Spin–orbit coupling is left out, which can move the gradients at and beside Ir. In our tests it moved some heavy elements' by next to nothing, and Bi's in Bi₂Se₃ by over half."], "caution": "Some of these results are doubtful; see the notes after them.", "structure": {"cell": {"a": 8.366}, "sites": [["Y", "8c", 0.25, 0.25, 0.25], ["Ir", "2a", 0, 0, 0], ["Ir", "12d", 0.25, 0, 0.5], ["Ga", "12e", 0.3151, 0, 0]], "relaxed_in": "r²SCAN", "starting_structure": "a calculated one from the Alexandria database"}, "values": {"sites": {"Y": {"Vzz_1e21_V_per_m2": 11.3, "asymmetry": 0.0}, "Ir1": {"Vzz_1e21_V_per_m2": 0.0}, "Ir2": {"Vzz_1e21_V_per_m2": -4.94, "asymmetry": 0.0, "Vzz_axis": "along ⟨100⟩", "isotope": "191Ir", "quadrupole_coupling_size_MHz": 97.4, "highest_NQR_line_MHz": 48.7}, "Ga": {"Vzz_1e21_V_per_m2": -0.8, "asymmetry": 0.0, "isotope": "69Ga", "quadrupole_coupling_size_MHz": 3.31, "highest_NQR_line_MHz": 1.65}}}, "ground_state": {"method": "r²SCAN", "program": "dft", "energy_above_hull_meV_per_atom": 8, "magnetic_order": "none"}, "notes_on_the_results": {"notes": ["By Löwdin's projections in the DFT code, Ir2's d orbitals hold 8.06 electrons, and dxy + dx²−y² − (dxz + dyz)/2 − dz² is +0.22, with z along the axis of Vzz. These counts move charge from anions to cations, so they compare only between sites with like neighbours, and to about 0.03 electron. A positive imbalance makes Vzz more positive, but uneven p orbitals, which aren't counted, often outweigh it.", "The gradient at Ir2 is less sure than the known error says.", "At Y and Ga, a coarser mesh of k-points may change the gradient by up to a quarter, or by 0.04 × 10²¹ V/m² where it is small."]}, "run_times": {"this_property": ["r²SCAN single point with electric field gradients (17 atoms, 9×9×9 k-mesh): 74 s on 4 vCPUs (Intel Xeon).", "r²SCAN single point with electric field gradients on a coarser k-mesh as a check (17 atoms, 7×7×7 k-mesh): 19 s on 4 vCPUs (Intel Xeon).", "r²SCAN single point (17 atoms, 7×7×7 k-mesh): 27 s on 4 vCPUs (AMD EPYC).", "Together these used 8.0 vCPU-minutes."]}}